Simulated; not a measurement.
{"formula": "YSc5Pd6", "space_group": "Cmmm", "property": "electric field gradients and quadrupole couplings", "method": {"name": "r²SCAN", "program": "our DFT code", "known_error": "In our tests on 74 crystals, 83 quadrupole couplings of various elements lay typically 10% from the measured ones, and within 25% four times in five, though small ones can be far off."}, "notes": ["The gradients are for atoms at rest. Vzz is the tensor's principal value of largest size. A coupling is the size of eQVzz/h, for the isotope's tabulated quadrupole moment Q (Stone, IAEA, INDC(NDS)-0833, 2021). A site's number counts its element's sites in the structure's order."], "caution": "Some of these results are doubtful; see the notes after them.", "values": {"sites": {"Y": {"Vzz_1e21_V_per_m2": 0.34, "asymmetry": 0.37}, "Sc1": {"Vzz_1e21_V_per_m2": 1.18, "asymmetry": 0.86, "Vzz_axis": "along c", "isotope": "45Sc", "quadrupole_coupling_size_MHz": 6.28, "highest_NQR_line_MHz": 1.24}, "Sc2": {"Vzz_1e21_V_per_m2": -0.53, "asymmetry": 0.13, "Vzz_axis": "along c", "isotope": "45Sc", "quadrupole_coupling_size_MHz": 2.83, "highest_NQR_line_MHz": 0.605}, "Sc3": {"Vzz_1e21_V_per_m2": -0.28, "asymmetry": 0.05, "Vzz_axis": "along b", "isotope": "45Sc", "quadrupole_coupling_size_MHz": 1.47, "highest_NQR_line_MHz": 0.316}, "Pd1": {"Vzz_1e21_V_per_m2": 2.94, "asymmetry": 0.29, "isotope": "105Pd", "quadrupole_coupling_size_MHz": 46.9, "highest_NQR_line_MHz": 13.8}, "Pd2": {"Vzz_1e21_V_per_m2": 2.01, "asymmetry": 0.29, "isotope": "105Pd", "quadrupole_coupling_size_MHz": 32.0, "highest_NQR_line_MHz": 9.46}}}, "structure": {"cell": {"a": 4.709, "b": 14.175, "c": 6.642}, "sites": [["Y", "2a", 0, 0, 0], ["Sc", "2d", 0, 0, 0.5], ["Sc", "4i", 0, 0.3308, 0], ["Sc", "4j", 0, 0.3338, 0.5], ["Pd", "4l", 0, 0.5, 0.2649], ["Pd", "8n", 0, 0.1721, 0.2554]], "relaxed_in": "r²SCAN", "starting_structure": "a calculated one from the Alexandria database"}, "ground_state": {"method": "r²SCAN", "program": "our DFT code", "energy_above_hull_meV_per_atom": 18, "magnetic_order": "none"}, "notes_on_the_results": {"notes": ["At Sc2, a coarser mesh of k-points changes the gradient by 8%.", "At Sc3, a coarser mesh of k-points changes the gradient by 6%.", "The gradient at Pd1 and Pd2 is what is left of large parts that cancel. In our repeats of gradients over 0.3 × 10²¹ V/m² that passed our other checks, our DFT code's and VASP's sizes differed by over a quarter at 3 of 36 sites of Pd and 12 of 55 of Pt.", "At Y, Pd1 and Pd2, a coarser mesh of k-points may change the gradient by up to a quarter, or by 0.04 × 10²¹ V/m² where it is small.", "Where the asymmetry is near 1, Vzz's sign and axis say little."]}, "run_times": {"this_property": ["Our DFT code, r²SCAN single point with electric field gradients (12 atoms, 900 k-points): 12 s on 16 vCPUs (AMD EPYC).", "Our DFT code, r²SCAN single point with electric field gradients (12 atoms, 384 k-points): 73 s on 4 vCPUs (Intel Xeon).", "Together these used 8.1 vCPU-minutes."]}}